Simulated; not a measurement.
{"formula": "MgB9N", "space_group": "R-3m", "property": "spin–orbit splittings at the band edges", "method": {"name": "r²SCAN with spin–orbit coupling", "program": "dft", "known_error": "In our tests on 11 semiconductors with no atom heavier than tellurium, r²SCAN's split-off energies were typically 5% under the measured ones (in Carrier and Wei, arXiv:cond-mat/0403409), while its gaps are usually too narrow, and its spin splittings have had only one test against measurement (Sakano et al., arXiv:1205.3005)."}, "notes": ["The bands, and so the gap, were made self-consistent with spin–orbit coupling, with no atom moved.", "The crystal has an inversion, which with time reversal keeps every level twofold, so no band's spins are split.", "Coordinates of k are in the reciprocal axes of the conventional cell.", "The remaining notes are on the crystal's structure and ground state.", "The gap in r²SCAN is typically 20 to 30% too narrow, by our tests."], "structure": {"cell": {"a": 5.478, "c": 19.987}, "sites": [["Mg", "6c", 0, 0, 0.1959], ["B", "18h", 0.1059, 0.8941, 0.5361], ["B", "18h", 0.1078, 0.8922, 0.0676], ["B", "18h", 0.1562, 0.8438, 0.6827], ["N", "6c", 0, 0, 0.3004]], "relaxed_in": "r²SCAN", "starting_structure": "a measured one from the Crystallography Open Database"}, "values": {"r²SCAN_gap_without_the_coupling_eV": 1.89, "r²SCAN_gap_with_the_coupling_eV": 1.89, "valence_top_at": "zone-boundary point k = (0, 0, 1.5)", "conduction_bottom_at": "zone-boundary point k = (0.5, 0, 0.5)", "valence_spin_splitting_meV": 0, "valence_spin_splitting_coefficient_α_eV_Å": 0, "conduction_spin_splitting_meV": 0, "conduction_spin_splitting_coefficient_α_eV_Å": 0}, "ground_state": {"method": "r²SCAN", "program": "dft", "energy_above_hull_meV_per_atom": 0, "magnetic_order": "none"}, "notes_on_the_results": {"notes": ["Without the coupling, neither edge is a threefold level that lies clear of the other bands, so no split-off energy is given."]}, "run_times": {"this_property": ["r²SCAN+SOC single point with band energies (22 atoms, 108 k-points, with a search for the band edges): 1.8 min on 16 vCPUs (AMD EPYC)."]}}